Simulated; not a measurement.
{"formula": "InZr3F15", "space_group": "R-3c", "property": "band gap under pressure", "method": {"name": "r²SCAN, from cells of slightly less and more volume with the shape and atoms relaxed, at 0 K", "program": "dft", "known_error": "In our tests of r²SCAN on nine mostly stiff crystals without moments, the gap's dE/d ln V was on average 1.0 eV from the measured one and its dE/dP 7 meV per GPa, though a soft crystal's error per GPa can be many times that."}, "notes": ["The remaining notes are on the crystal's structure and ground state.", "The gap of a halide in r²SCAN is typically 25 to 35% too narrow, by our tests."], "caution": "Some of these results are doubtful; see the notes after them.", "structure": {"cell": {"a": 12.125, "c": 11.135}, "sites": [["In", "6a", 0, 0, 0.25], ["Zr", "18e", 0.4304, 0, 0.25], ["F", "18e", 0.7119, 0, 0.25], ["F", "36f", 0.0513, 0.4753, 0.6236], ["F", "36f", 0.0761, 0.1593, 0.1393]], "relaxed_in": "r²SCAN", "starting_structure": "a calculated one from the Materials Project"}, "values": {"gap_slope_with_pressure_meV_per_GPa": null, "gap_slope_with_log_volume_eV": null, "least_direct_gap_slope_with_log_volume_eV": null, "hydrostatic_bulk_modulus_GPa": 98.1}, "ground_state": {"method": "r²SCAN", "program": "dft", "energy_above_hull_meV_per_atom": 0, "band_gap_eV": 6.35, "magnetic_order": "none"}, "notes_on_the_results": {"notes": ["With 2% less and more volume (steps of 0.02 in ln V), and the shape and atoms relaxed, the pressure changes by +1.99 and −1.94 GPa, which is a bulk modulus of 98.1 GPa. Each 1% of volume changes a by 0.40% and c by 0.20%.", "The r²SCAN gap changes by +55 meV when squeezed and by −71 meV when stretched. Those make no single slope. The squeezed side alone gives a dE/d ln V of −2.75 eV and the stretched side −3.55, and neither counts as a result.", "The least direct gap changes by +55 meV when squeezed and by −71 meV when stretched. Those make no single slope. The squeezed side alone gives a dE/d ln V of −2.75 eV and the stretched side −3.55, and neither counts as a result."]}, "run_times": {"this_property": ["r²SCAN relaxation in a fixed cell, 5 runs (38 atoms, 100 k-points): from 11 s (3 steps) to 29 s (5 steps) on 16 vCPUs, summing to 1.7 min.", "r²SCAN single point with band energies, 3 runs (38 atoms, 3×3×3 k-mesh, bands at 24 k-points): 5 to 13 s each on 16 vCPUs, summing to 23 s.", "Together these used 33 vCPU-minutes."]}}